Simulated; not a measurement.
{"material": "amorphous Ge₀.₈Ga₀.₂O₁.₉ on GaN", "family": "amorphous insulators on GaN and silicon carbide", "design": {"channel": "GaN", "host": "Ge", "guest": "Ga", "share": 0.2, "nitrogen": 0}, "what": "one cell of amorphous Ge₀.₈Ga₀.₂O₁.₉", "formula": "Ga8Ge32O76", "method": "Quenched from the melt with the learned potential PET-MAD, which also gave the vibrations, and relaxed with its cell in r²SCAN (our DFT code). The gap with vibrations is from one snapshot, so its difference from the gap at rest is noisy. A gap is at Γ. It passes over one filled level for every 20 anions, and up to as many empty ones that are spread over fewer than ten atoms. The optical permittivity is from r²SCAN in VASP.", "check_against_measurements": {"summary": "Barriers for holes were compared with 18 photoemission values from three groups, mostly of simple oxides on GaN. A change of insulator within one group's values was 0.63 eV off, against 1.03 eV for predicting no change, but among the metal oxides alone it was hardly better than predicting no change. Barriers for electrons failed the same check (1.6 eV off, no better than no change), and oxynitrides, the interface's own dipole and the other properties are unchecked.", "properties": {"barrier for holes": {"bar": "missed, with an error in a change of 0.63 eV, where 0.5 was allowed and predicting no change gives 1.03", "least_change_taken_as_resolved": "0.65 eV"}}, "failed": {"barrier for electrons": "an error in a change of 1.63 eV, against a bar of 0.50 and 1.60 for predicting no change"}}, "known_limit": "Against 12 measured cases on GaN and SiC, ten of this method's conduction edges were within about 0.8 eV, as often high as low. MgO's was about 3 eV too low, and that of an oxide of Al and Ti 1.5 eV too high. So a change in the barrier for electrons between insulators was no better than predicting none.", "caveats": ["By our own rule, a cell is partly crystallised if its cations' strongest Bragg peak is over half a perfect crystal's. Glassy ones have 0.15 to 0.4 of it, and some lie between.", "The hybrid's gaps of these glasses can miss those of real films by about 2 eV either way. Silica's is 9.9 eV against a measured 8.9 (Afanas'ev and Stesmans, 2000), and MgO's barriers on GaN are 2.3 eV for holes and 0.1 for electrons, against a measured 1.2 and 2.8 (Supardan and colleagues, 2019)."], "quench_ps": 14.1, "partly_crystallised": false, "density_g_cm3": 3.693, "optical_permittivity_zz": 2.651, "gap_ev": {"r2scan": 3.638, "hse06": 4.836, "dielectric_dependent_pbe0": 6.935, "dielectric_dependent_pbe0_with_vibrations": 6.821}, "cations": {"Ga": {"anions_around": 4.0, "median_bond_angstrom": 1.827}, "Ge": {"anions_around": 4.094, "median_bond_angstrom": 1.748}}, "largest_force_left_ev_angstrom": 0.034, "structure_from_learned_potential": {"lattice_angstrom": [[12.262, 0.0, 0.0], [0.0, 12.262, 0.0], [0.0, 0.0, 12.262]], "sites_fractional": [["O", 0.745, 0.1575, 0.9531], ["Ge", 0.1406, 0.4899, 0.4457], ["O", 0.0064, 0.9501, 0.5186], ["Ge", 0.9954, 0.2606, 0.4529], ["Ge", 0.1904, 0.6457, 0.0322], ["O", 0.6772, 0.3068, 0.5785], ["O", 0.8233, 0.8372, 0.5765], ["Ge", 0.3638, 0.0493, 0.2346], ["Ga", 0.2413, 0.3624, 0.7622], ["O", 0.4611, 0.8178, 0.7414], ["O", 0.367, 0.6624, 0.5872], ["O", 0.2824, 0.4895, 0.4681], ["O", 0.0999, 0.2366, 0.067], ["O", 0.5545, 0.9932, 0.8706], ["Ge", 0.4779, 0.2901, 0.8611], ["O", 0.3121, 0.5685, 0.0341], ["O", 0.9332, 0.0318, 0.9413], ["Ge", 0.5445, 0.3407, 0.624], ["O", 0.8894, 0.2059, 0.1017], ["O", 0.9681, 0.3963, 0.1747], ["O", 0.5203, 0.2014, 0.9627], ["Ge", 0.6552, 0.6238, 0.488], ["O", 0.6419, 0.9835, 0.2597], ["Ge", 0.6145, 0.1256, 0.2844], ["O", 0.1097, 0.9132, 0.2688], ["O", 0.1591, 0.0318, 0.6921], ["Ge", 0.3081, 0.4297, 0.0056], ["Ga", 0.7346, 0.1875, 0.4763], ["O", 0.0965, 0.3566, 0.4706], ["Ge", 0.6655, 0.9204, 0.9194], ["O", 0.6008, 0.699, 0.1636], ["Ga", 0.0206, 0.5172, 0.6672], ["Ge", 0.0971, 0.1607, 0.6735], ["O", 0.6055, 0.5783, 0.9636], ["O", 0.4487, 0.4106, 0.9517], ["Ge", 0.9041, 0.9367, 0.8394], ["O", 0.3725, 0.963, 0.1196], ["O", 0.0163, 0.1966, 0.7819], ["O", 0.122, 0.7986, 0.6962], ["O", 0.5917, 0.7122, 0.5809], ["Ge", 0.8807, 0.7276, 0.1391], ["O", 0.2078, 0.7465, 0.1312], ["Ge", 0.1026, 0.9196, 0.6276], ["O", 0.9908, 0.6203, 0.7665], ["Ge", 0.1155, 0.8568, 0.1397], ["O", 0.3371, 0.957, 0.3391], ["Ge", 0.869, 0.9728, 0.5798], ["Ge", 0.2873, 0.9936, 0.0096], ["O", 0.1534, 0.9535, 0.0425], ["O", 0.3079, 0.0896, 0.5258], ["O", 0.5022, 0.4677, 0.5719], ["O", 0.7335, 0.9614, 0.0379], ["Ge", 0.8322, 0.0729, 0.0334], ["Ge", 0.8451, 0.7913, 0.4404], ["O", 0.6647, 0.1962, 0.1647], ["O", 0.7995, 0.6834, 0.0306], ["O", 0.858, 0.3043, 0.4776], ["O", 0.2223, 0.2351, 0.6628], ["O", 0.1931, 0.8878, 0.5044], ["Ge", 0.3529, 0.16, 0.6474], ["O", 0.4468, 0.2469, 0.5853], ["O", 0.7911, 0.0867, 0.5746], ["O", 0.92, 0.6159, 0.2188], ["O", 0.3024, 0.3413, 0.117], ["O", 0.9408, 0.3679, 0.9381], ["O", 0.9783, 0.753, 0.408], ["O", 0.3281, 0.9259, 0.892], ["O", 0.8336, 0.9281, 0.3865], ["O", 0.0909, 0.5516, 0.0738], ["Ge", 0.2349, 0.2151, 0.0996], ["Ge", 0.6462, 0.2255, 0.0285], ["Ge", 0.3242, 0.9576, 0.4791], ["O", 0.9499, 0.9722, 0.7061], ["O", 0.5642, 0.5734, 0.3891], ["O", 0.3219, 0.4709, 0.7052], ["O", 0.475, 0.1329, 0.2424], ["O", 0.3622, 0.2517, 0.7924], ["O", 0.0093, 0.2012, 0.3262], ["Ga", 0.9783, 0.3387, 0.7991], ["Ge", 0.027, 0.5241, 0.1989], ["Ge", 0.4626, 0.7652, 0.6084], ["Ge", 0.6563, 0.6928, 0.0329], ["O", 0.6681, 0.3656, 0.0078], ["O", 0.7431, 0.5353, 0.5527], ["O", 0.2502, 0.1371, 0.2174], ["O", 0.0237, 0.1628, 0.5528], ["O", 0.8701, 0.0242, 0.1757], ["O", 0.2857, 0.1359, 0.9907], ["O", 0.8991, 0.4168, 0.6881], ["O", 0.7766, 0.1446, 0.3334], ["O", 0.0683, 0.5686, 0.5382], ["O", 0.098, 0.4054, 0.733], ["O", 0.9743, 0.8203, 0.8749], ["Ge", 0.3658, 0.5197, 0.5818], ["Ga", 0.5679, 0.586, 0.2471], ["Ga", 0.8933, 0.1626, 0.248], ["Ge", 0.4385, 0.9442, 0.8034], ["O", 0.1182, 0.5256, 0.3082], ["O", 0.7428, 0.7025, 0.4047], ["O", 0.4113, 0.0471, 0.7107], ["O", 0.5709, 0.3412, 0.7671], ["O", 0.4304, 0.8757, 0.5238], ["O", 0.5975, 0.1721, 0.4179], ["O", 0.5275, 0.4711, 0.165], ["Ge", 0.5675, 0.4615, 0.0302], ["Ga", 0.0724, 0.8666, 0.4008], ["O", 0.22, 0.3842, 0.9094], ["O", 0.1677, 0.697, 0.9016], ["Ga", 0.796, 0.4024, 0.5811], ["Ge", 0.0628, 0.731, 0.8099], ["Ge", 0.7759, 0.9419, 0.2545], ["Ge", 0.9814, 0.3119, 0.0593], ["O", 0.9913, 0.8029, 0.0943], ["O", 0.7649, 0.9169, 0.8162], ["O", 0.608, 0.7947, 0.9491], ["O", 0.7929, 0.8065, 0.2165]]}, "structure_after_r2scan": {"lattice_angstrom": [[12.021, 0.415, -0.055], [0.415, 12.653, 0.05], [-0.055, 0.05, 12.128]], "sites_fractional": [["O", 0.7439, 0.14, 0.9654], ["Ge", 0.1301, 0.4813, 0.4398], ["O", 0.0079, 0.9458, 0.5182], ["Ge", 0.0067, 0.2559, 0.4449], ["Ge", 0.194, 0.6494, 0.0461], ["O", 0.6814, 0.2978, 0.5843], ["O", 0.8438, 0.8187, 0.5928], ["Ge", 0.3483, 0.0532, 0.2284], ["Ga", 0.2447, 0.3992, 0.7849], ["O", 0.4344, 0.819, 0.7291], ["O", 0.3703, 0.6609, 0.5667], ["O", 0.2737, 0.4926, 0.4603], ["O", 0.1045, 0.3099, 0.0848], ["O", 0.5437, 0.9764, 0.8644], ["Ge", 0.4748, 0.3057, 0.8716], ["O", 0.3153, 0.5675, 0.084], ["O", 0.9251, 0.0023, 0.9344], ["Ge", 0.5425, 0.3302, 0.6241], ["O", 0.8866, 0.2292, 0.1057], ["O", 0.9268, 0.4378, 0.1553], ["O", 0.5213, 0.2095, 0.9673], ["Ge", 0.66, 0.6234, 0.4936], ["O", 0.6426, 0.0003, 0.2701], ["Ge", 0.5913, 0.1328, 0.2857], ["O", 0.0917, 0.9216, 0.2696], ["O", 0.1686, 0.0196, 0.6832], ["Ge", 0.3181, 0.4416, 0.0257], ["Ga", 0.7538, 0.1782, 0.4783], ["O", 0.1007, 0.3502, 0.4712], ["Ge", 0.657, 0.8962, 0.9085], ["O", 0.6036, 0.6999, 0.1652], ["Ga", 0.0217, 0.5024, 0.6674], ["Ge", 0.1111, 0.152, 0.6656], ["O", 0.6403, 0.5671, 0.9743], ["O", 0.4613, 0.4267, 0.9633], ["Ge", 0.9034, 0.9087, 0.8327], ["O", 0.3772, 0.9921, 0.101], ["O", 0.0221, 0.1871, 0.7712], ["O", 0.1355, 0.7918, 0.6973], ["O", 0.5964, 0.7066, 0.5932], ["Ge", 0.8774, 0.7551, 0.1517], ["O", 0.2062, 0.7538, 0.1395], ["Ge", 0.0991, 0.9135, 0.636], ["O", 0.0237, 0.6043, 0.7683], ["Ge", 0.1103, 0.8649, 0.1404], ["O", 0.3254, 0.9466, 0.3156], ["Ge", 0.8642, 0.9567, 0.5724], ["Ge", 0.2719, 0.0094, 0.9997], ["O", 0.148, 0.9597, 0.0457], ["O", 0.3243, 0.0757, 0.4925], ["O", 0.4897, 0.4528, 0.5705], ["O", 0.7199, 0.936, 0.0312], ["Ge", 0.8187, 0.0323, 0.0265], ["Ge", 0.8536, 0.7777, 0.4519], ["O", 0.6507, 0.2031, 0.1768], ["O", 0.8026, 0.7111, 0.0386], ["O", 0.8608, 0.2911, 0.4748], ["O", 0.2356, 0.216, 0.6523], ["O", 0.2009, 0.8799, 0.5005], ["Ge", 0.3575, 0.1438, 0.6128], ["O", 0.455, 0.2343, 0.5831], ["O", 0.7897, 0.0762, 0.5845], ["O", 0.9157, 0.6428, 0.2314], ["O", 0.3259, 0.325, 0.1039], ["O", 0.9298, 0.3654, 0.9271], ["O", 0.9902, 0.7533, 0.4091], ["O", 0.3108, 0.9439, 0.8794], ["O", 0.8161, 0.9185, 0.4233], ["O", 0.0786, 0.5776, 0.0749], ["Ge", 0.2246, 0.2294, 0.0939], ["Ge", 0.6497, 0.2226, 0.0358], ["Ge", 0.324, 0.9421, 0.4592], ["O", 0.955, 0.9559, 0.7063], ["O", 0.5615, 0.5901, 0.3946], ["O", 0.2949, 0.5018, 0.6986], ["O", 0.4483, 0.1363, 0.2697], ["O", 0.3462, 0.2882, 0.8197], ["O", 0.017, 0.2178, 0.3098], ["Ga", 0.9816, 0.3251, 0.7958], ["Ge", 0.01, 0.5393, 0.1936], ["Ge", 0.4586, 0.7593, 0.6003], ["Ge", 0.6612, 0.6897, 0.0343], ["O", 0.6806, 0.3538, 0.0106], ["O", 0.7394, 0.5213, 0.553], ["O", 0.2319, 0.1438, 0.2085], ["O", 0.04, 0.1538, 0.5389], ["O", 0.8664, 0.03, 0.1658], ["O", 0.2429, 0.1464, 0.9783], ["O", 0.9021, 0.4082, 0.6843], ["O", 0.8234, 0.1047, 0.3469], ["O", 0.0451, 0.5531, 0.5309], ["O", 0.1038, 0.3879, 0.7346], ["O", 0.9761, 0.7931, 0.8696], ["Ge", 0.3567, 0.5235, 0.5748], ["Ga", 0.5722, 0.5925, 0.2511], ["Ga", 0.9045, 0.1633, 0.2363], ["Ge", 0.4249, 0.9437, 0.7916], ["O", 0.1063, 0.5091, 0.2996], ["O", 0.7549, 0.6925, 0.4147], ["O", 0.4202, 0.0499, 0.7007], ["O", 0.5662, 0.3374, 0.7687], ["O", 0.4395, 0.8629, 0.503], ["O", 0.6199, 0.193, 0.4078], ["O", 0.5499, 0.4744, 0.175], ["Ge", 0.5882, 0.4602, 0.0388], ["Ga", 0.0777, 0.864, 0.4028], ["O", 0.2212, 0.4532, 0.923], ["O", 0.1888, 0.6972, 0.9101], ["Ga", 0.7953, 0.3899, 0.5798], ["Ge", 0.0834, 0.7158, 0.8081], ["Ge", 0.7862, 0.9731, 0.2862], ["Ge", 0.9612, 0.3346, 0.0623], ["O", 0.9844, 0.8206, 0.0922], ["O", 0.7612, 0.8963, 0.8079], ["O", 0.5998, 0.7766, 0.9368], ["O", 0.8046, 0.8384, 0.2422]]}, "run_times": ["r²SCAN and HSE06 on the channel's crystal in our DFT code (4 atoms): 11 s on 16 vCPUs (Intel Xeon).", "melt, quench and vibrations of the glass with PET-MAD, 6 runs (116 atoms): 2,028 to 2,430 s each on 4 vCPUs (AMD EPYC).", "r²SCAN relaxation of the glass in our DFT code, 6 runs (116 atoms): 195 to 806 s each on 16 vCPUs (Intel Xeon).", "levels of the glass in our DFT code, once with HSE06 and twice with dielectric-dependent PBE0, 6 runs (116 atoms): 543 to 929 s each on 16 vCPUs (AMD EPYC, Intel Xeon).", "melt and quench of the insulator on the channel with PET-MAD, 10 runs (293 atoms): 1,124 to 2,746 s each on 16 vCPUs (AMD EPYC).", "r²SCAN relaxation of the stack in our DFT code, 10 runs (383 atoms): 387 to 707 s each on 16 vCPUs (Intel Xeon)."]}